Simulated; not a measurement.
{"formula": "CrSn4Se8", "space_group": "R-3m", "property": "magnetic ground state among collinear orders", "method": {"name": "r²SCAN+rVV10", "program": "dft", "known_error": "On metals of V to Ni other than oxides and halides in our tests, it told rightly whether a magnet has a net moment or is an antiferromagnet in 82 of 96, made strong magnets' net moments 14% too large on average, and gave moments to 13 of 22 that have no magnetic order. Its competing phases and elements may have used any of our builds. Put on one zero, their energies agreed within 0.13 meV per atom in nine of ten, but about one magnetic run in fifty ended in another state."}, "notes": ["The moments are spins alone, and a site's is that within a sphere whose radius is about 0.4 of its atom's shortest bond.", "A label such as Se2 counts that element's sites, in the structure's order.", "The values with spin–orbit coupling rest on a further run, with no atom moved and the spins started along c. All the others leave it out.", "Plain r²SCAN's moments in the antiferromagnetic metals that we tested were about right where the measured ones are large, but 1 to 2 μB too high where those are about 2 μB or less. Plain r²SCAN also gives moments, small or large, to many metals that have no magnetic order.", "Without a U, r²SCAN+rVV10 can turn an insulating sulfide or selenide with moments into a metal, as r²SCAN did GaV₄S₈ in our tests, though most such metals had no gap in HSE06 either."], "caution": "Some of these results are doubtful; see the notes after them.", "values": {"magnetic_order": "antiferromagnetic", "kind_of_order_is_decided_in_this_method": true, "net_moment_μB_per_formula_unit": 0.0, "site_moments_μB": {"Cr": [3.16, -3.16], "Se2": [0.05, -0.05]}, "with_spin_orbit": {"sizes_of_spin_moments_μB": {"Cr": 3.14}}, "without_it_on_the_same_k_points": {"sizes_of_spin_moments_μB": {"Cr": 3.14}}, "list_of_orders": [{"order": "the ground state's order (spins opposed in 2/3 of the Cr–Cr pairs at 7.67 Å)", "energy_meV_per_magnetic_atom": -21}, {"order": "parallel spins", "energy_meV_per_magnetic_atom": 0}, {"order": "spins opposed in 1/3 of the Cr–Cr pairs at 7.67 Å", "energy_meV_per_magnetic_atom": 23}, {"order": "spins opposed in all of the Cr–Cr pairs at 7.67 Å", "energy_meV_per_magnetic_atom": 49}]}, "structure": {"cell": {"a": 7.797, "c": 18.627}, "sites": [["Cr", "3a", 0, 0, 0], ["Sn", "3b", 0, 0, 0.5], ["Sn", "9d", 0.5, 0, 0.5], ["Se", "6c", 0, 0, 0.2514], ["Se", "18h", 0.1583, 0.8417, 0.0777]], "relaxed_in": "r²SCAN+rVV10", "starting_structure": "a calculated one from the Alexandria database"}, "ground_state": {"method": "r²SCAN+rVV10", "program": "dft", "energy_above_hull_meV_per_atom": 45}, "notes_on_the_results": {"notes": ["By their coarse meshes of k-points, the list's energies can be several meV off.", "Spins are opposed in 2/3 of the Cr–Cr pairs at 7.67 Å and in 2/3 at 7.80 Å. The spins form alternating (012) layers, 5.5 Å apart. With its spins parallel, the net moment is 3.10 μB per formula unit, which counts the spin outside the spheres too.", "This is the lowest state found from six collinear starts. The list's distances and energies, per Cr, are from rougher runs with fewer k-points, on the structure relaxed from parallel spins. With the two compared states relaxed and with the full k-points, this state lies 12.0 meV per Cr below parallel spins."]}}